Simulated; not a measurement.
{"property": "capture of carriers at a defect's level", "host": "wurtzite AlN", "formula": "AlN", "space_group": "P6_3mc", "defect": "Be on a site of Al next to C on a site of N", "symbol": "Be_Al–C_N", "level": "(+1/0)", "method": "Every value is calculated by DFT, and not measured, in our plane-wave PAW DFT code. Each is under its method's name: the screened hybrid HSE06; DD-r²SCAN, which is r²SCAN with a share of 1/ε∞ = 0.236 of unscreened exact exchange; the middle-range hybrid HISS; or plain r²SCAN, whose gap is too narrow. The cell has 160 sites, on r²SCAN's lattice, with one mean-value k-point and smooth cutoffs centred on 480 eV (HSE06 and HISS) and 510 eV (DD-r²SCAN and r²SCAN). Each charge's start came from a search of many sites, shapes and spins in r²SCAN and HSE06, on an earlier build. HSE06 relaxed those starts. To find two states that a downhill path joins, one charge's structure is then given the other charge and relaxed. Each method relaxed both states at those spins, and followed each along the line through the minima, with closed shells kept unpolarised. Lower electronic states were searched for at both minima's structures, and not at the other points. The points take a looser SCF tolerance than the default, which moved a test's energy by under 0.2 meV. Where the carrier leaves its orbital on the defect, the difference of the two curves is extended as a straight line. Levels have Kumagai and Oba's correction (Phys. Rev. B 89, 195205), and count from that method's own band edges. The ions beyond the cell are added, as a second vibration that a point charge displaces, to the relaxation energies, Huang–Rhys factors, light, barriers and cross-sections. Cross-sections follow Alkauskas, Yan and Van de Walle (Phys. Rev. B 90, 075202), on each method's anharmonic curves. All take HSE06's electron–phonon coupling with the bands within 26 meV of the edge, uncorrected for the cell's charge, and a point charge's Sommerfeld factor at HSE06's harmonic mean mass. That analysis is by our own code. There is no spin–orbit coupling, dispersion term, vibrational entropy or narrowing of the gap by vibrations.", "lab_check": {"result": "This kind missed most of the marks that were set before it was compared with measurements. Only its levels passed. The figures are HSE06's, mostly for Si, Ge and GaN, and no gate oxide or silicon nitride was checked.", "levels": "Passed in HSE06 and DD-r²SCAN, and missed in the other two. 55 of 57 were found, and missed by 0.13 eV on average (10% of the gap), and by up to 0.67. DD-r²SCAN's missed by 0.13, HISS's by 0.18 and r²SCAN's by 0.28. Differences within a host missed by 0.14 eV, which is 90% of their mean size, though those over 0.2 eV had the right sign in 93% of pairs. The only three in oxides (Ga₂O₃ and ZnO) were all about 0.4 eV too shallow (34 to 71% of their depth). HSE06's gaps of GaN and AlN are 8% too narrow, and the other hybrids' 5 to 16% too wide. Oxides' gaps may be further off.", "relaxation_energies": "Missed. 20 were too large by 0.17 eV on average (53% of the measured mean), as an offset and not a factor, and the other hybrids' were larger still. In GaN about 0.07 eV of that comes from how the measured ones are defined. Changes within a host were good to 28%, and those over 0.1 eV had the right sign in 96% of pairs. Ten phonon energies were 37% too low, largely as they leave out the ions beyond the cell.", "light": "Missed. All 16 energies were too low, by 0.45 eV on average (17%; DD-r²SCAN's missed by 12% and HISS's by 11%) and by up to 1.3 in ZnO, though changes over 0.2 eV within a host all had the right sign. Ten widths in GaN were within 11% on average, but their order was unreliable.", "cross_sections": "Missed badly. 30 of 44 got a value. The 16 that release under three times their relaxation energy were off by a median factor of 10, and by up to 10⁵. The other 14 were off by a median factor of about 6,000, and by up to 10¹⁰ or more, nearly all too low, as were all 7 at attractive centres.", "barriers": "Missed. The cross-sections' own had a value for only 11, which missed by 0.02 eV on average, or as much as their size. Of the 16 classical barriers on the curves, 8 were under 0.1 eV, and the rest were 0.12 to 2.3 eV. So a high barrier or a small cross-section here doesn't show that the real capture is slow."}, "known_error": "A random sample, of 69 levels of 25 defects, was repeated in HSE06 in a cell about twice as large, at one k-point. In gaps over 2 eV the levels moved by 0.3% of the gap on average, the relaxation energies by 1.5% of their mean and the barriers by 5% of theirs. In narrower gaps those were 1.3%, 7% and 27%, the last mostly in a few cases. Cross-sections typically moved under twofold, but at worst by over 10⁵ (in Ge). By the later, fuller set of those repeats, about one in nine distances between the minima, and one in seven Huang–Rhys factors, moved by 10% or more. Searching 26 crossings in all coordinates changed their barriers by about 20% of their mean, and lowered 5 by over 0.1 eV. In a small cell, VASP's HSE06 repeated 172 sums of the two relaxation energies to 0.3% of their mean in the wider gaps, and to 0.5% in the narrower. In one more it ended in another electronic state, and was 55% higher. A barrier that rests on an extended curve is rough. Searching 61 defects again, with three times the random moves, found a lower state at 7 of their 183 stable charges (4%).", "definitions": "Q is the mass-weighted distance along the straight line from the higher charge's minimum (x = 0) to the lower's (x = 1). A charge's relaxation energy is its energy at the other's structure above its own minimum. Its phonon energy is from the cell's curvature along Q about that minimum, and its Huang–Rhys factor counts the phonons in its relaxation. A barrier on the curves is the least classical energy at which the two states meet, with the carrier at its band's edge. Tunnelling or a crossing off the line can make a real activation energy far lower, and a repulsive centre's field adds to it. Marcus's is (released − λ)²/4λ, for the mean relaxation energy λ, where the two are within twofold. A capture is inverted if it releases more than the final charge's relaxation energy. Light's energies are vertical ones, between the level and that band's edge. They're given where they lie in the gap and both charges keep the carrier on the defect, and don't show that it glows. A width is at half height, for a Gaussian. It takes one vibration along the line for all those in the cell, and so is narrower than they would give wherever soft and stiff ones both take part. A cross-section is for direct capture by many phonons alone, into one final structure, and is the coefficient over √(3kT/m), with the density-of-states mass. It leaves out capture through excited or hydrogen-like states, other vibrations, Auger capture and light, so a real one can be far larger. The carrier is taken to be in its band, though many oxides trap holes by themselves. A host's atom between the sites, with an empty site beside it, has sometimes just swung aside by about 1 Å, with its bonds whole. A small v is a vacancy.", "notes_with_values_in_HSE06_unless_they_name_another_method": ["Some of these results are doubtful; see the notes after them."], "band_gap_eV": {"HSE06": 5.59, "DD-r²SCAN": 6.65, "HISS": 6.62, "r²SCAN": 4.91}, "level_above_valence_band_eV": {"HSE06": 1.7, "DD-r²SCAN": 2.24, "HISS": 2.2, "r²SCAN": 0.09}, "distance_between_the_minima_u½Å": {"HSE06": 1.38, "DD-r²SCAN": 1.38, "HISS": 1.35, "r²SCAN": 6.21}, "longest_move_of_an_atom_Å": {"HSE06": 0.19, "DD-r²SCAN": 0.21, "HISS": 0.2, "r²SCAN": 0.89}, "part_of_each_relaxation_energy_from_ions_beyond_the_cell_eV": 0.2, "states": [{"charge": 1, "net_spin_μB": 1, "structure_in_HSE06": "One Be lies 0.37 Å from a 4-fold site of Al, with 3 N at 1.67 to 1.71 Å and 1 C at 1.85 Å. One C lies 0.58 Å from a 4-fold site of N, with 1 N at 1.53 Å, 1 Be at 1.85 Å and 3 Al at 1.94 to 2.23 Å. Those two atoms are 1.85 Å apart. Of the host's other atoms, these have drawn apart: Al–N from 1.90 to 3.39 Å.", "relaxation_is_a_rough_one_from_an_extended_curve_in": "r²SCAN", "relaxation_energy_eV": {"HSE06": 1.07, "DD-r²SCAN": 1.15, "HISS": 1.18, "r²SCAN": 0.63}, "phonon_energy_meV": {"HSE06": 66, "DD-r²SCAN": 69, "HISS": 70, "r²SCAN": 76}, "Huang_Rhys_factor": {"HSE06": 15.0, "DD-r²SCAN": 16.0, "HISS": 16.0, "r²SCAN": 7.5}}, {"charge": 0, "net_spin_μB": 0, "structure_in_HSE06": "One Be lies 0.30 Å from a 4-fold site of Al, with 3 N at 1.68 to 1.74 Å and 1 C at 1.85 Å. One C lies 0.40 Å from a 4-fold site of N, with 1 N at 1.78 Å, 1 Be at 1.85 Å and 3 Al at 1.91 to 2.03 Å. Those two atoms are 1.84 Å apart. Of the host's other atoms, these have drawn apart: Al–N from 1.90 to 3.25 Å.", "relaxation_energy_eV": {"HSE06": 1.11, "DD-r²SCAN": 1.18, "HISS": 1.21, "r²SCAN": 2.16}, "phonon_energy_meV": {"HSE06": 63, "DD-r²SCAN": 66, "HISS": 69, "r²SCAN": 61}, "Huang_Rhys_factor": {"HSE06": 16.0, "DD-r²SCAN": 17.0, "HISS": 16.0, "r²SCAN": 34.0}}], "electron_capture": {"reaction": "Be_Al–C_N(+1) + e⁻ → Be_Al–C_N(0)", "centre": "attractive", "energy_released_eV": {"HSE06": 3.89, "DD-r²SCAN": 4.41, "HISS": 4.42, "r²SCAN": 4.82}, "barrier_on_the_curves_eV": {"DD-r²SCAN": "over 2.5", "HISS": "over 2.5", "r²SCAN": "over 2.5"}, "Marcus's_barrier_eV": {"HSE06": 1.81, "DD-r²SCAN": 2.26, "HISS": 2.18}, "emitted_light_eV": {"HSE06": 2.78, "DD-r²SCAN": 3.23, "HISS": 3.21, "r²SCAN": 2.66}, "its_width_at_0_K_eV": {"HSE06": 0.66, "DD-r²SCAN": 0.69, "HISS": 0.71, "r²SCAN": 0.46}, "absorbed_light_that_frees_the_carrier_eV": {"HSE06": 4.96, "DD-r²SCAN": 5.56, "HISS": 5.59}, "doubts_on_the_cross_section": "In HSE06 the capture releases over three times its relaxation energy, where one vibration gives far too little, and other routes usually take over. An attractive centre often captures much faster through its hydrogen-like states.", "direct_multiphonon_cross_section_at_300_K_cm²": {"HSE06": "under 1e-24", "DD-r²SCAN": "under 1e-24", "HISS": "under 1e-24"}, "in_HSE06": {"coupling_eV_per_u½Å": 0.0037, "coupling_taken_at": "Be_Al–C_N(0)", "Sommerfeld_factor_at_300_K": 11.0}}, "hole_capture": {"reaction": "Be_Al–C_N(0) + h⁺ → Be_Al–C_N(+1)", "centre": "neutral", "energy_released_eV": {"HSE06": 1.7, "DD-r²SCAN": 2.24, "HISS": 2.2, "r²SCAN": 0.09}, "barrier_rests_on_an_extended_curve_in": "DD-r²SCAN, HISS and r²SCAN", "Marcus's_barrier_eV": {"HSE06": 0.09, "DD-r²SCAN": 0.25, "HISS": 0.21}, "emitted_light_eV": {"HSE06": 0.63, "DD-r²SCAN": 1.09, "HISS": 1.02}, "its_width_at_0_K_eV": {"DD-r²SCAN": 0.65, "HISS": 0.68}, "absorbed_light_that_frees_the_carrier_eV": {"HSE06": 2.81, "DD-r²SCAN": 3.42, "HISS": 3.41, "r²SCAN": 2.25}, "doubts_on_the_cross_section": "The coupling along the line is very weak, as it is where symmetry forbids it, so other vibrations, or a band just past the edge, may carry the capture. With the coupling at Be_Al–C_N(0) instead, HSE06 gives 9.2e-20 cm².", "direct_multiphonon_cross_section_at_300_K_cm²": {"HSE06": 2.9e-18, "DD-r²SCAN": 1e-19, "HISS": 2.5e-19}, "its_range_among_the_hybrids_in_decades": 1.5, "in_HSE06": {"coupling_eV_per_u½Å": 0.0022, "coupling_taken_at": "Be_Al–C_N(+1)", "Sommerfeld_factor_at_300_K": 1.0, "coefficient_at_300_K_cm³_per_s": 2.7e-11, "cross_section_cm²": {"150 K": 3.4e-18, "450 K": 3.2e-18}, "its_activation_energy_near_300_K_eV": 0.0}}, "agreement_between_methods": {"the_level_lies": {"in the gap's lower half": "HSE06, DD-r²SCAN, HISS and r²SCAN"}, "the_lower_barrier_on_the_curves_is": {"the hole's": "HSE06, DD-r²SCAN, HISS and r²SCAN"}, "the_electron's_capture_is": {"inverted": "HSE06, DD-r²SCAN, HISS and r²SCAN"}, "the_hole's_capture_is": {"inverted": "HSE06, DD-r²SCAN and HISS", "not inverted": "r²SCAN"}, "range_of_λ_among_the_hybrids_as_percent_of_its_mean": 9}, "atoms_in_HSE06": {"orbital_that_takes_the_carrier": "By Löwdin's projections at x = 0.5 and one k-point, which can make like atoms differ, it has 51% on C1 (mostly p), 9% on N1 (mostly p), 7% on Al3 (mostly p) and 7% on Al2 (mostly p), and 2% on the half of the atoms that is furthest from the defect.", "bonds_and_near_distances_that_change_most_Å_from_+1_to_0": ["N1–C1 1.529 → 1.781", "Al3–C1 2.229 → 2.029", "Al2–C1 2.214 → 2.024", "Al6–N4 2.340 → 2.475", "Al4–N1 2.025 → 1.957", "N1–Al5 2.025 → 1.957"], "columns": "atom | place at x = 0, in Å from the defect's middle | move to x = 1, in Å | moments at x = 0 and 1, in μB | Bader charges likewise", "nearest_atoms": ["Be1 | -0.30 0.17 -0.86 | 0.03 -0.01 0.07 | 0.02 0.00 | 1.70 1.70", "C1 | 0.30 -0.17 0.86 | -0.12 0.07 0.12 | 0.46 0.00 | -1.48 -2.09", "N1 | 1.08 -0.62 -0.38 | 0.06 -0.03 -0.04 | 0.13 0.00 | -1.83 -1.92", "N2 | -0.10 1.82 -1.26 | 0.01 0.00 0.00 | 0.01 0.00 | -2.48 -2.48", "N3 | -1.64 -0.82 -1.26 | 0.00 -0.01 0.00 | 0.01 0.00 | -2.48 -2.48", "Al1 | 1.69 -0.97 1.96 | -0.07 0.04 -0.05 | 0.03 0.00 | 2.46 2.46", "Al2 | -1.58 -0.90 1.77 | 0.07 -0.02 -0.04 | 0.07 0.00 | 2.45 2.45", "Al3 | -0.02 1.83 1.77 | 0.05 -0.05 -0.04 | 0.07 0.00 | 2.44 2.45", "Al4 | 1.42 -2.62 -0.47 | -0.02 0.03 0.01 | 0.02 0.00 | 2.47 2.47", "Al5 | 2.98 0.09 -0.47 | -0.03 0.01 0.01 | 0.02 0.00 | 2.47 2.47", "Al6 | 1.47 -0.84 -3.74 | -0.01 0.00 0.11 | 0.00 0.00 | 2.46 2.45", "N4 | 1.50 -0.86 -6.08 | 0.00 0.00 -0.03 | 0.00 0.00 | -2.50 -2.50"]}, "curves_in_HSE06": {"columns": "x | Q in u½Å | the cell's energy in eV above its own minimum, of Be_Al–C_N(+1) | of Be_Al–C_N(0). Brackets mark a point that the curve leaves out, as one charge's electrons are changing their state there or before it, and a dash one that wasn't obtained.", "points": ["-1.37 | -1.89 | 2.653 | 5.968", "-1.06 | -1.46 | 1.441 | 4.260", "-0.73 | -1.01 | 0.633 | 2.887", "-0.39 | -0.53 | 0.161 | 1.782", "0.00 | 0.00 | 0.000 | 0.908", "0.25 | 0.35 | 0.060 | 0.507", "0.50 | 0.69 | 0.231 | 0.224", "0.75 | 1.04 | 0.503 | 0.056", "1.00 | 1.38 | 0.868 | 0.000", "1.40 | 1.93 | 1.609 | 0.142", "1.81 | 2.50 | (2.421) | 0.605", "2.23 | 3.08 | – | 1.404", "2.67 | 3.68 | – | 2.600"]}, "host_crystal": {"primitive_cell_Å": ["3.1071 0.0000 0.0000", "-1.5536 2.6908 0.0000", "0.0000 0.0000 4.9789"], "supercell_matrix": [[-4, 0, 0], [1, -2, 2], [2, 5, 0]], "nearest_image_Å": 12.4, "means_over_directions_in_r²SCAN": {"optical_permittivity": 4.24, "static_permittivity": 8.23, "mean_longitudinal_optical_phonon_meV": 113}, "masses_of_one_band_and_valley_in_HSE06": {"electron": {"density_of_states": 0.3, "harmonic_mean": 0.3}, "hole": {"density_of_states": 1.6, "harmonic_mean": 0.64}}}, "notes_on_the_results": {"notes_with_values_in_HSE06_unless_they_name_another_method": ["Be_Al–C_N(+1) is never the lowest charge (a negative U), by at least 0.23 eV: +4 and 0 are equal at 1.06 eV from the valence band's edge.", "In r²SCAN the search's lowest Be_Al–C_N(+1) had a net spin of 3 μB, but that method's values here are at HSE06's spin.", "This Be_Al–C_N(0) lies 0.88 eV above the lowest that was found at that charge, and so is metastable. The level between the two charges' lowest states is at 0.82 eV from the valence band's edge.", "At its own structure Be_Al–C_N(0) has a lower electronic state than the one whose values are given: by 0.04 eV in r²SCAN (net spin 0 μB).", "In r²SCAN an atom ended over 0.25 Å from its start, so the values are for another structure than HSE06's.", "In r²SCAN a curve has a hump between the minima, so the straight line is a poor path, and its barriers, phonon energies and cross-sections may be far off."]}, "run_times": ["HSE06 relaxation and search for lower electronic states in our DFT code, 4 runs (160 atoms): 17 to 42 s each on one H100.", "HSE06 in our DFT code: both charges' relaxations, the points of both curves, and the searches for lower electronic states (160 atoms): 121 s on one H100.", "HSE06 relaxation of the perfect supercell, and band edges in the primitive cell, in our DFT code (160 atoms): 16 s on one H200.", "HSE06 electron–phonon couplings with the band edges in our DFT code (160 atoms): 98 s on one H100.", "DD-r²SCAN in our DFT code: both charges' relaxations, the points of both curves, and the searches for lower electronic states (160 atoms): 173 s on one H100.", "DD-r²SCAN relaxation of the perfect supercell, and band edges in the primitive cell, in our DFT code (160 atoms): 17 s on one H200.", "HISS in our DFT code: both charges' relaxations, the points of both curves, and the searches for lower electronic states (160 atoms): 152 s on one H100.", "HISS relaxation of the perfect supercell, and band edges in the primitive cell, in our DFT code (160 atoms): 34 s on one H200.", "r²SCAN in our DFT code: both charges' relaxations, the points of both curves, and the searches for lower electronic states (160 atoms): 1,446 s on 32 vCPUs (Intel Xeon 6975P-C).", "r²SCAN relaxation of the perfect supercell, and band edges in the primitive cell, in our DFT code (160 atoms): 12 s on one H200."]}